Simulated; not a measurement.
{"title": "First ligand exchange, on hydroxylated β-Ga₂O₃(010), with 5.8 terminal OH and 5.8 bridging OH per nm²: GaI₃ monomer binds at O–H and loses I as HI", "sort": "first ligand exchange", "process": "Steps of this sort occur in a precursor's half-cycle of atomic layer deposition. These molecules and this surface are one of many combinations that were calculated for comparison, and need not be a working process.", "equation": "O–H* + GaI₃ → O–GaI₂* + HI", "notation": "A star marks what is bound to the surface. GaI₃ arrives as a monomer. Such compounds can form dimers or chains, and the energies leave out what it takes to part those.", "surface": "hydroxylated β-Ga₂O₃(010), with 5.8 terminal OH and 5.8 bridging OH per nm²", "molecules": ["GaI₃, gallium triiodide", "HI, hydrogen iodide"], "series": [{"series": "on several surfaces: GaI₃ monomer binds at X–H and loses I as HI", "what_changes": "the surface", "here": "hydroxylated β-Ga₂O₃(010), with 5.8 terminal OH and 5.8 bridging OH per nm²"}, {"series": "on hydroxylated β-Ga₂O₃(010), with 5.8 terminal OH and 5.8 bridging OH per nm²: GaL₃ binds at O–H and loses L as HL", "what_changes": "the ligand L", "here": "I (monomer)"}], "method": {"slab": "The slab was cut from the bulk crystal, with 6 planes, of which the lowest 2 are held. Water was split on it, at places that were sought with the learned potential PET-MAD and ranked in r²SCAN+rVV10. Its back has the same ending, which is held too. The cell has r²SCAN+rVV10's own lattice constants. For this record DFT relaxed all but the 64 held atoms of the slab's 168 (Ga₄₈H₃₂O₈₈), in a periodic cell of 11.59 by 12.21 Å at 104° (1.37 nm²) that is 27.5 Å high.", "dft": "Plane-wave PAW DFT in our DFT code, with a cutoff of 540 eV (around which the plane waves fade out), the Γ point alone, Gaussian smearing of 0.01 eV and a dipole correction. Each gas is one molecule in a box, at the same cutoff. Structures were converged on r²SCAN+rVV10's own forces, to 0.03 eV/Å unless a doubt says otherwise, by our optimiser, in which a learned potential only chooses the next point. Each energy is then a single point with a search for lower electronic states, magnetic ones included. The values in HSE06-D3(BJ), rev-vdW-DF2, RPBE and ωB97M-V are such single points on r²SCAN+rVV10's structures, and not those methods' own minima or saddles. RPBE has no dispersion term, so can put a state that dispersion binds, as it does a large adsorbed molecule, far too high.", "search": "Paths were searched with the potential PET-MAD (PET-MAD-S 1.6, learned from r²SCAN without spin), with D3(BJ) added. From 32 choices of reacting atoms it relaxed 326 poses with the bonds half made, tried to climb from 55 of them to saddles, and drove the bonds from 30 other starts, and found 21 paths, repeats included. The choices were of these sorts: at an OH bonded to one Ga, with that group's own hydrogen; at an OH bonded to one Ga, with the proton of a neighbour, an OH bonded to one Ga; at an OH bonded to one Ga, with the proton of a neighbour, an OH bonded to two Ga; at an OH bonded to two Ga, with that group's own hydrogen, from a start that also touches an OH bonded to one Ga; at an OH bonded to one Ga, with that group's own hydrogen, from a start that also touches an OH bonded to two Ga. A second learned potential made 156 further searches for saddles and relaxed 200 poses of the adsorbed gas. The path that is given began as the second potential's proposal. 5 of the lowest paths were then tried in DFT. The record gives one that runs downhill from the gas if there is one, and otherwise the lowest, preferring those without side reactions. Each saddle has a negative curvature in DFT, and was followed down on both sides. A lower path, or another reaction altogether, may exist. Any barrier between the gas and the path's start wasn't searched for in DFT.", "zero_point_terms": "They are harmonic, from the vibrations of 11 atoms at and around the reacting bonds, with all the others held. Each is for r²SCAN+rVV10's own states, and needn't suit a method whose value is between others.", "warnings": "The optimiser's points go through the program's interface for dynamics, which can warn of a trajectory's energy whenever the search jumps to an unrelated structure. A real change of electronic state at a given structure shows against its single point, and is then listed as a doubt."}, "known_errors": ["This sort of step missed our check against measurements. Against 4 measured apparent activation energies, of silanes with silica's OH and of water with Al–CH₃, with zero-point terms added, r²SCAN+rVV10 was off by 0.27 eV on average (31% of their mean size), and too low in 2. On the same structures the error was 0.26 eV (30%) in HSE06-D3(BJ), 0.28 eV (33%) in rev-vdW-DF2, 0.48 eV (56%) in RPBE. Of 5 differences over 0.3 eV between those cases, r²SCAN+rVV10 had the right sign in 3, and was off by 0.45 eV (55%) on average. One reference was measured in supercritical CO₂, and one is our slope through two measured rates. No barrier of a metal precursor, or on a nitride, was checked. As a rough test of energies, one molecule's ligand exchanges in r²SCAN+rVV10 released this share of a whole cycle's measured heat, which includes the film's condensation: 72% for Al₂O₃.", "In 97 random steps of this kind, searched with one potential, a second search with twice the tries found a path more than 0.1 eV lower, or one with no barrier, in 16, where barriers averaged 0.9 eV. Three slower ones hadn't ended, and neither search can find a mechanism that wasn't among its routes.", "On our structures, mostly of non-metals, VASP's single points repeated 133 of r²SCAN+rVV10's barriers to 0.008 eV on average (1% of their mean size), and 159 reaction energies to 0.012 eV (1%). A finer k-mesh moved such values by under 0.01 eV on average (under 1%), and by 0.17 eV at most.", "Energies are electronic ones, extrapolated to no smearing, with no zero-point, thermal or entropy terms and no spin–orbit coupling. They hold for this slab and coverage, and the slab's size wasn't varied for this case."], "doubts": ["Some of these results are doubtful; see the notes after them."], "reacting_bonds": {"site_and_mechanism": "at an OH bonded to two Ga, with that group's own hydrogen, from a start that also touches an OH bonded to one Ga", "bonds_to_form": ["H147–I170", "Ga169–O135"], "bonds_to_break": ["O135–H147"], "pairs_that_the_search_drew_together": ["Ga169–O153"], "bonds_free_to_break_or_stay": ["Ga169–I170"]}, "outcome": "One saddle was found on the path.", "values": [{"quantity": "barrier"}, {"quantity": "saddle's energy from the gas"}, {"quantity": "reverse barrier"}, {"quantity": "largest rise"}, {"quantity": "adsorption energy", "definition": "The energy of the path's start less that of the reactants apart. It's negative where the gas binds, before it reacts. Only places near the reacting sites were searched.", "eV": {"r²SCAN+rVV10": -1.78, "HSE06-D3(BJ)": -1.97, "rev-vdW-DF2": -1.34, "RPBE": 0.33, "ωB97M-V": -1.79}, "agreement": "The slab's 4 methods with dispersion agree on the sign, and span 0.63 eV, or 35% of r²SCAN+rVV10's value. RPBE, without dispersion, has the opposite sign to r²SCAN+rVV10.", "zero_point_term_to_add_eV": {"r²SCAN+rVV10": 0.02}}, {"quantity": "reaction energy", "definition": "The energy of the products apart less that of the reactants apart. It's negative where the step releases energy. The surface after was relaxed from this path's end, and may not be in its lowest form.", "eV": {"r²SCAN+rVV10": -1.05, "HSE06-D3(BJ)": -1.15, "rev-vdW-DF2": -0.71, "RPBE": 0.18, "ωB97M-V": -1.1}, "agreement": "The slab's 4 methods with dispersion agree on the sign, and span 0.44 eV, or 42% of r²SCAN+rVV10's value. RPBE, without dispersion, has the opposite sign to r²SCAN+rVV10.", "zero_point_term_to_add_eV": {"r²SCAN+rVV10": -0.14}}, {"quantity": "reaction energy before anything leaves", "definition": "The energy of the path's end less that of the reactants apart.", "eV": {"r²SCAN+rVV10": -1.1, "HSE06-D3(BJ)": -1.24, "rev-vdW-DF2": -0.7, "RPBE": 0.68, "ωB97M-V": -1.08}, "agreement": "The slab's 4 methods with dispersion agree on the sign, and span 0.54 eV, or 49% of r²SCAN+rVV10's value. RPBE, without dispersion, has the opposite sign to r²SCAN+rVV10.", "zero_point_term_to_add_eV": {"r²SCAN+rVV10": -0.12}}, {"quantity": "desorption energy of what leaves", "definition": "The energy of the products apart less that of the path's end. It includes the surface's relaxation afterwards, and no barrier to it was searched for.", "eV": {"r²SCAN+rVV10": 0.06, "HSE06-D3(BJ)": 0.1, "rev-vdW-DF2": -0.01, "RPBE": -0.51, "ωB97M-V": -0.02}, "agreement": "The slab's 4 methods with dispersion lie on both sides of zero, and span 0.12 eV. RPBE, without dispersion, has the opposite sign to r²SCAN+rVV10.", "zero_point_term_to_add_eV": {"r²SCAN+rVV10": -0.02}}], "notes": ["A separate search over sites and conformers found no product of this equation alone that lies more than 0.05 eV below this path's."], "states": {"about": "All of these are r²SCAN+rVV10's, unless a key names another method. An atom's number is its place in the cell, and a bonded neighbour is any atom within about 1.3 times the sum of the covalent radii, which at a saddle can be a mere contact. Energies count from the surface before the step, with any arriving gas far away. An imaginary wavenumber is from DFT's curvature along a direction that the optimiser's model gave, so its size is a lower limit. Stiff vibrations are the harmonic ones above 1300 cm⁻¹, of the atoms around the reacting bonds alone. A slab's gap and edges are those of the whole thin slab at its k-points, surface states and underside included, so they aren't the material's own. Where a molecule has no bound empty level, its LUMO is a state of its box. The dipole is the whole cell's, and is positive where its positive end is on top.", "in_order": [{"state": "the surface before the step", "is": "a minimum", "lengths_Å": {"O135–H147": 0.99}, "stiff_vibrations_per_cm": [3321, 3847], "bonded_neighbours_Å": {"O135": "H147 0.99, Ga109 1.85, Ga127 1.94", "H147": "O135 0.99", "O153": "H167 0.96, Ga125 1.89"}, "bader_charges_e": {"O135": -1.29, "H147": 0.64, "O153": -1.26}, "gap_eV": {"r²SCAN+rVV10": 3.46, "HSE06-D3(BJ)": 4.69}, "band_edges_from_the_vacuum_eV": {"r²SCAN+rVV10": {"highest_filled": -6.92, "lowest_empty": -3.46}, "HSE06-D3(BJ)": {"highest_filled": -7.78, "lowest_empty": -3.09}}, "dipole_e_Å": -0.04}, {"state": "the arriving gas", "is": "a molecule of GaI₃", "lengths_Å": {"Ga169–I170": 2.46}, "bonded_neighbours_Å": {"Ga169": "I170 2.46, I172 2.46, I171 2.46", "I170": "Ga169 2.46"}, "bader_charges_e": {"Ga169": 1.03, "I170": -0.34}, "homo_lumo_gap_eV": {"r²SCAN+rVV10": 3.74, "HSE06-D3(BJ)": 4.42}}, {"state": "the path's start", "is": "a minimum", "energy_eV": -1.78, "lengths_Å": {"H147–I170": 3.12, "Ga169–O135": 2.36, "O135–H147": 1.0, "Ga169–O153": 2.02, "Ga169–I170": 2.71}, "stiff_vibrations_per_cm": [3017, 3761], "bonded_neighbours_Å": {"O135": "H147 1.00, Ga109 1.91, Ga127 2.01, Ga169 2.36", "H147": "O135 1.00", "O153": "H167 0.97, Ga125 1.92, Ga169 2.02", "Ga169": "O153 2.02, O155 2.05, O135 2.36, I172 2.55, I170 2.71, I171 2.79", "I170": "Ga169 2.71, Ga126 3.21"}, "bader_charges_e": {"O135": -1.31, "H147": 0.64, "O153": -1.27, "Ga169": 1.49, "I170": -0.47, "sum over the atoms from the gas": 0.08}, "gap_eV": {"r²SCAN+rVV10": 2.51, "HSE06-D3(BJ)": 3.28}, "dipole_e_Å": -0.69, "other_bonds_since_the_reactants": "Ga126–I170, Ga127–I171 and O155–Ga169 formed"}, {"state": "the saddle", "is": "a saddle", "energy_eV": -0.21, "lengths_Å": {"H147–I170": 1.74, "Ga169–O135": 2.06, "O135–H147": 1.68, "Ga169–O153": 1.98, "Ga169–I170": 3.15}, "angles_deg": {"O135–H147–I170": 159, "Ga169–I170–H147": 46, "H147–O135–Ga169": 75, "I170–Ga169–O135": 77}, "imaginary_wavenumber_per_cm": 176, "stiff_vibrations_per_cm": [3747], "bonded_neighbours_Å": {"O135": "Ga109 1.89, Ga127 1.98, Ga169 2.06", "H147": "I170 1.74", "O153": "H167 0.97, Ga125 1.92, Ga169 1.98", "Ga169": "O155 1.94, O153 1.98, O135 2.06, I172 2.56, I171 2.76, I170 3.15", "I170": "H147 1.74, Ga169 3.15, Ga126 3.20"}, "bader_charges_e": {"O135": -1.27, "H147": 0.15, "O153": -1.27, "Ga169": 1.6, "I170": -0.13}, "gap_eV": {"r²SCAN+rVV10": 2.67, "HSE06-D3(BJ)": 3.45}, "dipole_e_Å": -0.42, "other_bonds_since_the_reactants": "Ga126–I170, Ga127–I171 and O155–Ga169 formed"}, {"state": "the path's end", "is": "a minimum", "energy_eV": -1.1, "lengths_Å": {"H147–I170": 1.68, "Ga169–O135": 1.99, "O135–H147": 4.24, "Ga169–O153": 1.97, "Ga169–I170": 4.73}, "stiff_vibrations_per_cm": [1753, 3715], "bonded_neighbours_Å": {"O135": "Ga109 1.84, Ga127 1.89, Ga169 1.99", "H147": "I170 1.68", "O153": "H167 0.97, Ga125 1.93, Ga169 1.97", "Ga169": "O155 1.94, O153 1.97, O135 1.99, I171 2.61, I172 2.67", "I170": "H147 1.68"}, "bader_charges_e": {"O135": -1.31, "H147": 0.02, "O153": -1.25, "Ga169": 1.67, "I170": -0.09}, "gap_eV": {"r²SCAN+rVV10": 2.42, "HSE06-D3(BJ)": 3.16}, "dipole_e_Å": -0.7, "other_bonds_since_the_reactants": "O155–Ga169 formed"}, {"state": "the surface after the step", "is": "a minimum", "lengths_Å": {"Ga169–O135": 1.9, "Ga169–O153": 2.0}, "stiff_vibrations_per_cm": [3754], "bonded_neighbours_Å": {"O135": "Ga109 1.82, Ga169 1.90, Ga127 1.93", "O153": "H167 0.97, Ga125 1.89, Ga169 2.00", "Ga169": "O135 1.90, O155 1.99, O153 2.00, I172 2.60, I171 2.61"}, "bader_charges_e": {"O135": -1.32, "O153": -1.26, "Ga169": 1.65}, "gap_eV": {"r²SCAN+rVV10": 2.7, "HSE06-D3(BJ)": 3.48}, "band_edges_from_the_vacuum_eV": {"r²SCAN+rVV10": {"highest_filled": -6.77, "lowest_empty": -4.07}, "HSE06-D3(BJ)": {"highest_filled": -7.2, "lowest_empty": -3.72}}, "dipole_e_Å": -0.53, "other_bonds_since_the_reactants": "Ga126–I171 and O155–Ga169 formed"}, {"state": "the leaving gas", "is": "a molecule of HI", "lengths_Å": {"H147–I170": 1.61}, "stiff_vibrations_per_cm": [2321], "bonded_neighbours_Å": {"H147": "I170 1.61", "I170": "H147 1.61"}, "bader_charges_e": {"H147": -0.06, "I170": 0.06}, "homo_lumo_gap_eV": {"r²SCAN+rVV10": 5.62, "HSE06-D3(BJ)": 6.2}}]}, "structures": {"about": "Positions in Å of the reacting groups and the atoms that hold them, with the vacuum along +z. The slab is periodic in its plane, so two bonded atoms may be printed a cell apart. The minima and saddles are r²SCAN+rVV10's.", "the path's start": "Ga109 5.85 4.86 14.13; Ga125 3.11 4.02 15.51; Ga126 8.97 3.96 15.60; Ga127 5.59 7.88 15.62; O135 6.00 5.91 15.72; H147 6.98 5.89 15.90; O153 4.10 4.31 17.13; O155 4.28 7.26 16.99; H167 3.87 3.71 17.85; Ga169 5.25 5.74 17.95; I170 7.18 3.86 18.26; I171 7.03 7.87 18.25; I172 3.94 5.79 20.14", "the saddle": "Ga109 5.84 4.93 14.26; Ga125 3.09 4.00 15.49; Ga126 9.01 3.98 15.53; Ga127 5.61 7.84 15.59; O135 5.79 5.89 15.89; H147 6.76 4.94 16.87; O153 3.98 4.34 17.16; O155 4.04 7.51 16.90; H167 3.67 3.85 17.93; Ga169 4.91 5.99 17.74; I170 7.22 3.90 18.19; I171 6.92 7.82 18.27; I172 3.87 5.81 20.08", "the path's end": "Ga109 5.84 4.95 14.25; Ga125 3.16 3.94 15.47; Ga126 8.95 3.99 15.54; Ga127 5.56 7.88 15.46; O135 5.64 6.01 15.74; H147 7.12 4.07 19.20; O153 4.28 4.06 17.03; O155 4.45 7.83 17.01; H167 3.85 3.67 17.81; Ga169 4.65 5.95 17.47; I170 7.49 2.46 18.92; I171 6.67 6.33 19.08; I172 2.48 5.93 19.03"}, "notes_on_the_results": {"doubts": ["Another proposed path, which might be lower, came to nothing in DFT. It reacted in another way first."]}, "run_times": ["search for the step's paths with the learned potential PET-MAD and D3(BJ), 2 runs (172 atoms): 9,786 to 14,048 s each on 16 vCPUs (AMD EPYC).", "first guesses at the step's saddles with the learned potential PET-MAD and D3(BJ), 2 runs (172 atoms): 310 to 724 s each on 16 vCPUs (AMD EPYC, Intel Xeon).", "searches for saddles and their ends with a learned potential, and not DFT, 6 runs (172 atoms): 36 to 508 s each on one shared H100.", "turning groups about their bonds, with no energies, 2 runs: 3 to 5 s each on 4 vCPUs (AMD EPYC, Intel Xeon).", "relaxations with a learned potential, and not DFT, 3 runs (170 to 172 atoms): 29 to 38 s each on one shared H100.", "checks of the proposed structures with the learned potential PET-MAD and D3(BJ), 3 runs (172 atoms): 37 to 436 s each on 8 vCPUs (AMD EPYC, Intel Xeon).", "r²SCAN+rVV10 relaxation in our DFT code, with the learned potential PET-MAD choosing the steps, 15 runs (168 to 172 atoms): 39 to 242 s each on 16 vCPUs (AMD EPYC, Intel Xeon).", "r²SCAN+rVV10 single point in our DFT code, with a search for lower electronic states, 18 runs (168 to 172 atoms): 55 to 303 s each on 16 vCPUs (AMD EPYC, Intel Xeon, Intel Xeon 6975P-C).", "r²SCAN+rVV10 relaxation of a molecule in our DFT code, with the learned potential PET-MAD choosing the steps, 3 runs (2 to 4 atoms): 16 to 42 s each on 8 vCPUs (Intel Xeon).", "r²SCAN+rVV10 single point of a molecule in our DFT code, with a search for lower electronic states, 3 runs (2 to 4 atoms): 23 to 50 s each on 8 vCPUs (AMD EPYC 9755, Intel Xeon).", "r²SCAN+rVV10 search for saddles and their ends in our DFT code, with the learned potential PET-MAD choosing the steps, 2 runs (172 atoms): 8,190 to 22,241 s each on 16 vCPUs (Intel Xeon).", "search for the lowest product with the learned potential PET-MAD and D3(BJ) (172 atoms): 652 s on 16 vCPUs (AMD EPYC).", "rev-vdW-DF2 single point of a molecule in our DFT code, with a search for lower electronic states, 3 runs (2 to 4 atoms): 24 to 34 s each on 8 vCPUs (Intel Xeon).", "RPBE single point of a molecule in our DFT code, with a search for lower electronic states, 3 runs (2 to 4 atoms): 16 to 20 s each on 8 vCPUs (Intel Xeon).", "HSE06-D3(BJ) single point of a molecule in our DFT code, with a search for lower electronic states, 3 runs (2 to 4 atoms): 25 to 28 s each on 8 vCPUs (AMD EPYC, Intel Xeon).", "ωB97M-V single point of a molecule in our DFT code, with a search for lower electronic states, 3 runs (2 to 4 atoms): 49 to 95 s each on 8 vCPUs (AMD EPYC, Intel Xeon).", "rev-vdW-DF2 single point in our DFT code, with a search for lower electronic states, 3 runs (168 to 172 atoms): 60 to 115 s each on 16 vCPUs (AMD EPYC, Intel Xeon 6975P-C).", "RPBE single point in our DFT code, with a search for lower electronic states, 3 runs (168 to 172 atoms): 49 to 90 s each on 16 vCPUs (Intel Xeon, Intel Xeon Platinum 8375C).", "HSE06-D3(BJ) single point in our DFT code, with a search for lower electronic states (168 atoms): 18 s on one H200.", "ωB97M-V single point in our DFT code, with a search for lower electronic states (168 atoms): 33 s on one H200.", "HSE06-D3(BJ) single point in our DFT code, with a search for lower electronic states, 2 runs (170 to 172 atoms): 17 to 18 s each on one H100.", "ωB97M-V single point in our DFT code, with a search for lower electronic states, 2 runs (170 to 172 atoms): 37 s each on one H100.", "r²SCAN+rVV10 force constants by finite differences in our DFT code, 8 runs (168 to 172 atoms): 336 to 1,752 s each on 16 vCPUs (AMD EPYC, Intel Xeon, Intel Xeon 6975P-C).", "r²SCAN+rVV10 force constants by finite differences in our DFT code, 3 runs (2 to 4 atoms): 40 to 145 s each on 8 vCPUs (Intel Xeon).", "rev-vdW-DF2 single points on 4 structures in our DFT code, with a search for lower electronic states (172 atoms): 238 s on 16 vCPUs (AMD EPYC).", "RPBE single points on 4 structures in our DFT code, with a search for lower electronic states (172 atoms): 298 s on 16 vCPUs (AMD EPYC).", "HSE06-D3(BJ) single points on 4 structures in our DFT code, with a search for lower electronic states (172 atoms): 63 s on one H100.", "ωB97M-V single points on 4 structures in our DFT code, with a search for lower electronic states (172 atoms): 160 s on one H100."]}